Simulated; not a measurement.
{"formula": "SrMgNi", "space_group": "Immm", "property": "plasma frequency and Fermi velocity", "method": {"name": "r²SCAN", "program": "The DFT code and BoltzTraP2 26.3.1", "known_error": "In our tests on 28 metals, its plasma frequencies missed the measured ones by 13% in the median and were mostly too high, most of all in the magnets Fe and FeSn, at 1.7 and 2.6 times the measured."}, "notes": ["BoltzTraP2 interpolated the bands from 249 irreducible k-points. The sums over the Fermi surface are at 300 K, without spin–orbit coupling. The plasma frequency is Drude's, unscreened. All electrons are taken to have one mean free path λ, which isn't calculated. Correlations that make electrons heavier are left out."], "structure": {"cell": {"a": 4.096, "b": 6.347, "c": 11.585}, "sites": [["Sr", "4i", 0, 0, 0.2957], ["Mg", "4g", 0, 0.2215, 0], ["Ni", "4j", 0.5, 0, 0.0964]], "relaxed_in": "r²SCAN", "starting_structure": "a calculated one from the Alexandria database"}, "values": {"plasma_frequency_eV": 3.56, "rms_fermi_velocity_1e5_m_per_s": 5.53, "resistivity_times_mean_free_path_1e-16_ohm_m2": 22.2, "lowest_plasma_frequency_eV": 3.02, "highest_plasma_frequency_eV": 4.08, "resistivity_times_mean_free_path_along_best_axis_1e-16_ohm_m2": 17.5, "resistivity_times_mean_free_path_along_worst_axis_1e-16_ohm_m2": 30.3}, "ground_state": {"method": "r²SCAN", "program": "dft", "energy_above_hull_meV_per_atom": 121, "magnetic_order": "none"}, "notes_on_the_results": {"notes": ["The plasma frequency is 4.08 eV along a, 3.49 along b and 3.02 along c, with a root mean square of 3.56. On their own k-mesh, these sums have 0.40 states per eV and atom at the Fermi level.", "The resistivity times λ is 17.5 × 10⁻¹⁶ Ω m² along a, 22.3 along b and 30.3 along c, with a harmonic mean of 22.2."]}, "run_times": {"this_property": ["r²SCAN single point with band energies (6 atoms, 288 k-points, bands at 93 k-points): 13 s on 4 vCPUs (AMD EPYC).", "r²SCAN single point with band energies, 2 runs (6 atoms, 288 k-points): 8 s (bands at 249 k-points) and 10 s (bands at 320 k-points) on 16 vCPUs (AMD EPYC).", "BoltzTraP2, band interpolation and Boltzmann transport, 2 runs (6 atoms, 4 bands): 8 s (93 irreducible k-points) and 8 s (249 irreducible k-points) on 4 vCPUs (AMD EPYC).", "Together these used 6.7 vCPU-minutes."]}}